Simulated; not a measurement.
{"series": "GaN with 12 X on cation sites, in a cell of 48 formula units, stress-free", "what_changes": "the element X", "about": "These values are gathered from the members' own records, and the series may have further members that aren't given here. A pair of members is compared in the methods that have both. The methods disagree on it if two put it in opposite orders, each by more than any stated margin, and it's otherwise too close to tell if one is within that margin. Signs are counted likewise. A percentage is null where the mean size is within the margin. Agreement between methods doesn't show that they're right.", "quantities": [{"quantity": "the rock salt phase's energy over the wurtzite phase's, in meV per formula unit"}, {"quantity": "the wurtzite phase's gap, in eV", "methods_and_checks": ["DFT, from structures that the learned potential PET-MAD proposed. Each semilocal functional has its own relaxations, and any other method is a single point on those of r²SCAN+rVV10. The gap counts a defect's level. The nearest checks against measurements follow. The HSE06 gap, against AlScN, AlBN, AlYN and ZnMgO films: 12% off on 13 values (mark 10%); the changes are 39% off; 7 of 8 go the right way. This missed our marks."], "agreement": {"margin": 0.03, "all methods": {"on_each_pair's_order": {"agree": 87, "disagree": 2, "too_close_to_tell": 2}}, "r²SCAN against r²SCAN+rVV10": {"on_each_pair's_order": {"agree": 89, "disagree": 0, "too_close_to_tell": 2}, "mean_difference": 0.00214, "mean_absolute_difference_as_percent_of_the_mean_size": 0.5}, "HSE06 against r²SCAN+rVV10": {"on_each_pair's_order": {"agree": 89, "disagree": 1, "too_close_to_tell": 1}, "mean_difference": 0.856, "mean_absolute_difference_as_percent_of_the_mean_size": 46.9}}}, {"quantity": "the barrier to uniform reversal by the layered hexagonal structure, in meV per formula unit"}, {"quantity": "the barrier on the lowest free path found, in meV per formula unit"}, {"quantity": "the polarisation that reverses by the layered hexagonal structure, in μC/cm²", "methods_and_checks": ["DFT, from structures that the learned potential PET-MAD proposed. Each semilocal functional has its own relaxations, and any other method is a single point on those of r²SCAN+rVV10. The nearest checks against measurements follow, for r²SCAN+rVV10. The polarisation, against the remanent one of AlScN, AlBN, AlYN, AlGdN, GaScN and ZnMgO films: 7% off on 15 values (mark 10%); the changes are 37% off; 6 of 6 go the right way. This met our marks."], "agreement": {"margin": 0.3, "all methods": {"on_each_pair's_order": {"agree": 60, "disagree": 0, "too_close_to_tell": 6}}, "r²SCAN against r²SCAN+rVV10": {"on_each_pair's_order": {"agree": 51, "disagree": 0, "too_close_to_tell": 4}, "mean_difference": -0.464, "mean_absolute_difference_as_percent_of_the_mean_size": 0.4}}}]}